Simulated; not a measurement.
{"formula": "Mn2V2O7", "space_group": "C2/m", "property": "effective masses", "method": {"name": "r²SCAN+U without spin–orbit coupling or phonons, as the bare bands' conductivity masses, averaged over each edge's carriers at 300 K", "program": "The DFT code and BoltzTraP2 26.3.1", "known_error": "We have no test on magnets, whose masses depend strongly on the functional and the U."}, "notes": ["A carrier's mass is the harmonic mean over directions.", "The distance to the next band is the least at one k-point, among the states within 0.1 eV of the edge.", "A density-of-states mass is that of one band with both spins which would hold as many carriers.", "The moments are held in their order, which a real crystal may have lost at 300 K. Another order, even of nearly the same energy, can halve or double a heavy mass.", "These masses can depend strongly on the U, and with the same U two codes differed by a quarter in one of our tests. Real carriers in such a crystal may hop as small polarons, which are left out.", "Coordinates of k are in the reciprocal axes of the conventional cell.", "The remaining notes are on the crystal's structure and ground state.", "In our tests on oxides of divalent Mn or Ni, the gap in r²SCAN with a U was mostly too narrow, by up to 1.8 eV.", "r²SCAN+U can choose the wrong magnetic order, or give one to a crystal that really has none."], "caution": "Some of these results are doubtful; see the notes after them.", "structure": {"cell": {"a": 6.584, "b": 8.742, "c": 4.983, "beta": 102.82}, "sites": [["Mn", "4g", 0, 0.311, 0], ["V", "4i", 0.2394, 0, 0.4013], ["O", "2c", 0, 0, 0.5], ["O", "4i", 0.4134, 0, 0.7189], ["O", "8j", 0.2324, 0.1624, 0.21]], "relaxed_in": "r²SCAN+U (U = 1.7 eV on Mn and 1 eV on V)", "starting_structure": "a measured one from the Crystallography Open Database"}, "values": {"electron_mass_mₑ": 2.4, "electron_masses_by_direction_mₑ": {"at 27° from a": 1.3, "at 27° from the normal to the ab plane": 4.1, "along b": 4.3}, "electron_density_of_states_mass_mₑ": 3.6, "effective_density_of_conduction_states_at_300_K_per_cm3": 1.7e+20, "conduction_bottom_at": "zone-boundary point k = (0, 1, 0)", "distance_to_the_next_conduction_band_of_its_spin_eV": 0.11, "distance_to_the_conduction_bottom_of_the_other_spin_eV": 0.34, "hole_mass_mₑ": 1.8, "hole_masses_by_direction_mₑ": {"at 9° from c": 1.3, "along b": 1.7, "at 9° from the normal to the bc plane": 2.8}, "hole_density_of_states_mass_mₑ": 2.9, "effective_density_of_valence_states_at_300_K_per_cm3": 1.3e+20, "valence_top_at": "zone-boundary point k = (0, 1, 0)", "distance_to_the_next_valence_band_of_its_spin_eV": 0.19, "distance_to_the_valence_top_of_the_other_spin_eV": 1.8}, "ground_state": {"method": "r²SCAN+U", "program": "dft", "energy_above_hull_meV_per_atom": 0, "magnetic_order": "ferromagnetic"}, "notes_on_the_results": {"notes": ["The gap of these bands, 1.29 eV, is well under HSE06's, 2.18, but HSE06 can overstate the gaps of such compounds, so either may be the nearer."]}, "run_times": {"this_property": ["r²SCAN+U single point with band energies, 5 runs (11 atoms, 288 k-points, spin-polarised): from 19 s (bands at 125 k-points) to 30 s (bands at 320 k-points) on 16 vCPUs (AMD EPYC), summing to 2.0 min.", "BoltzTraP2, band interpolation and Boltzmann transport (11 atoms, 7 bands, 651 irreducible k-points): 11 s on 4 vCPUs (Intel Xeon).", "Together these used 32 vCPU-minutes."]}}